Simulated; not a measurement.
{"formula": "Y8IrAg2", "space_group": "C2/m", "property": "magnetic ground state among collinear orders", "method": {"name": "r²SCAN", "program": "dft", "known_error": "On metals with no moment on V to Ni or in an f shell in our tests, it told rightly whether a magnet has a net moment or is an antiferromagnet in 4 of 7, gave moments to 7 of 18 that have no magnetic order, and made weak magnets' moments several times too large. Its competing phases and elements may have used any of our builds. Put on one zero, their energies agreed within 0.13 meV per atom in nine of ten, but about one magnetic run in fifty ended in another state."}, "notes": ["The moments are spins alone, and a site's is that within a sphere whose radius is about 0.4 of its atom's shortest bond.", "A label such as Y1 counts that element's sites, in the structure's order.", "The values with spin–orbit coupling rest on a further run, with no atom moved and the spins started along c. All the others leave it out.", "The polarisation is averaged over about 0.1 eV."], "caution": "Some of these results are doubtful; see the notes after them.", "values": {"magnetic_order": "ferromagnetic", "kind_of_order_is_decided_in_this_method": false, "net_moment_μB_per_formula_unit": 0.92, "magnetisation_T": 0.036, "site_moments_μB": {"Y1": 0.12, "Y3": 0.04, "Y4": 0.04}, "spin_polarisation_at_fermi_level_percent": 15, "with_spin_orbit": {"net_spin_moment_μB_per_formula_unit": 1.02}, "without_it_on_the_same_k_points": {"net_spin_moment_μB_per_formula_unit": 1.01}, "list_of_orders": [{"order": "parallel spins", "energy_meV_per_magnetic_atom": 0}, {"order": "no moments", "energy_meV_per_magnetic_atom": 13.1}]}, "structure": {"cell": {"a": 17.582, "b": 5.224, "c": 6.825, "beta": 107.49}, "sites": [["Y", "4i", 0.0889, 0, 0.4308], ["Y", "4i", 0.1608, 0, 0.9712], ["Y", "4i", 0.2995, 0, 0.6849], ["Y", "4i", 0.471, 0, 0.2061], ["Ir", "2a", 0, 0, 0], ["Ag", "4i", 0.3163, 0, 0.2799]], "relaxed_in": "r²SCAN", "starting_structure": "a calculated one from the Alexandria database"}, "ground_state": {"method": "r²SCAN", "program": "dft", "energy_above_hull_meV_per_atom": 35}, "notes_on_the_results": {"notes": ["By their coarse meshes of k-points, the list's energies can be several meV off.", "The magnetic order is undecided, since a rougher run with opposed spins, which are slight within the atomic spheres, ended near or below parallel spins and wasn't followed up. The values are for the lowest of the other states. DFT often gives a metal weak moments that the real one lacks, so this one's may not be real.", "No state is clearly lower than this one, of those found from seven collinear starts. The list's distances and energies, per magnetic atom, are from rougher runs with fewer k-points, on the structure relaxed from parallel spins. With the two compared states relaxed and with the full k-points, the best other state lies 11.4 meV per magnetic atom higher. Most of the moment lies outside the spheres of the atoms that count as magnetic, so these energies aren't couplings between those atoms' spins. One rougher run, whose opposed spins are slight within the atomic spheres, ended 0.1 meV per magnetic atom above parallel spins, and isn't counted among the other states. So parallel spins may lead by less or not at all. The atoms that count as magnetic here are 1/4 of the Y."]}}